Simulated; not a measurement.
{"series": "added Cl (4/3 for each (1×1) cell), on bare (111) faces of the class: group IV", "what_changes": "the material, and with it the slab's cell and thickness", "about": "These values are gathered from the members' own records, and the series may have further members that aren't given here. A pair of members is compared in the methods that have both. The methods disagree on it if two put it in opposite orders, each by more than any stated margin, and it's otherwise too close to tell if one is within that margin. Signs are counted likewise. A percentage is null where the mean size is within the margin. Agreement between methods doesn't show that they're right.", "quantities": [{"quantity": "the mean energy of 1/2 Cl₂(g) → Cl(surface), in eV", "methods_and_checks": ["r²SCAN+rVV10, on the lowest structures that a search on learned potentials and DFT's relaxations found. A mean or a change counts from the starting surface. RPBE, rev-vdW-DF2 and HSE06 are single points on the r²SCAN+rVV10 structures and lattice, and of those only rev-vdW-DF2 has dispersion. The cell keeps the untreated lattice, so a modified layer can be strained. Energies have no zero-point, thermal or spin–orbit terms, and none is a barrier. Against measurements, r²SCAN+rVV10 overbound atoms on metals by a mean 12% of their bonds (28% for halogens), where RPBE erred by 5%, and its shifts of levels were off by 38%. Both missed our marks. No binding energy was checked on a semiconductor."], "members": [{"member": "bare Ge(111), with adatoms and rest atoms (2×2), at 9.6 per nm²", "note": "Back bonds broken in the cell: 11. Added atoms that lie beneath a neighbour: 0. Atoms other than H, N, O, S and halogens that lie over 1.2 Å from the starting places that they best match: 3 Ge (up to 6.3 Å; 1 lifted by over 1.5 Å, and at most 3.2). New bonds among the surface's own atoms: 3 Ge–Ge.", "r²SCAN+rVV10": -2.04, "RPBE": -1.52, "rev-vdW-DF2": -1.79, "HSE06": -1.84}, {"member": "bare Si(111), with adatoms and rest atoms (2×2), at 10.4 per nm²", "note": "Back bonds broken in the cell: 10. Added atoms that lie beneath a neighbour: 0. Atoms other than H, N, O, S and halogens that lie over 1.2 Å from the starting places that they best match: 3 Si (up to 5.6 Å; 1 lifted by over 1.5 Å, and at most 3.3). New bonds among the surface's own atoms: 2 Si–Si.", "r²SCAN+rVV10": -2.51, "RPBE": -2.0, "rev-vdW-DF2": -2.31, "HSE06": -2.32}], "agreement": {"margin": 0.03, "all methods": {"on_each_member's_sign": {"agree": 2, "disagree": 0}, "on_each_pair's_order": {"agree": 1, "disagree": 0}}, "RPBE against r²SCAN+rVV10": {"on_each_member's_sign": {"agree": 2, "disagree": 0}, "on_each_pair's_order": {"agree": 1, "disagree": 0}, "mean_difference": 0.515, "mean_absolute_difference_as_percent_of_the_mean_size": 22.6, "mean_absolute_difference_in_changes_between_members_as_percent_of_their_mean_size": 2.1}, "rev-vdW-DF2 against r²SCAN+rVV10": {"on_each_member's_sign": {"agree": 2, "disagree": 0}, "on_each_pair's_order": {"agree": 1, "disagree": 0}, "mean_difference": 0.225, "mean_absolute_difference_as_percent_of_the_mean_size": 9.9, "mean_absolute_difference_in_changes_between_members_as_percent_of_their_mean_size": 10.6}, "HSE06 against r²SCAN+rVV10": {"on_each_member's_sign": {"agree": 2, "disagree": 0}, "on_each_pair's_order": {"agree": 1, "disagree": 0}, "mean_difference": 0.195, "mean_absolute_difference_as_percent_of_the_mean_size": 8.6, "mean_absolute_difference_in_changes_between_members_as_percent_of_their_mean_size": 2.1}}}, {"quantity": "the rise of the vacuum level over the slab's inside, in eV", "methods_and_checks": ["r²SCAN+rVV10, on the lowest structures that a search on learned potentials and DFT's relaxations found. A mean or a change counts from the starting surface. RPBE, rev-vdW-DF2 and HSE06 are single points on the r²SCAN+rVV10 structures and lattice, and of those only rev-vdW-DF2 has dispersion. The cell keeps the untreated lattice, so a modified layer can be strained. Energies have no zero-point, thermal or spin–orbit terms, and none is a barrier. Against measurements, r²SCAN+rVV10 overbound atoms on metals by a mean 12% of their bonds (28% for halogens), where RPBE erred by 5%, and its shifts of levels were off by 38%. Both missed our marks. No binding energy was checked on a semiconductor. A rebuilt layer's shift of levels depends on the structure that its search ended in, which all the methods share. In 76 such layers a second search moved it by a mean 22% (0.24 eV) in r²SCAN+rVV10, and by up to 2 eV, with a change of sign. It moved 78 plain overlayers' shifts by a mean 4%, and seven of those by 0.05 to 0.5 eV."], "members": [{"member": "bare Ge(111), with adatoms and rest atoms (2×2), at 9.6 per nm²", "r²SCAN+rVV10": 1.59, "RPBE": 1.63, "rev-vdW-DF2": 1.62, "HSE06": 1.76}, {"member": "bare Si(111), with adatoms and rest atoms (2×2), at 10.4 per nm²", "r²SCAN+rVV10": 0.97, "RPBE": 0.95, "rev-vdW-DF2": 0.98, "HSE06": 1.14}], "agreement": {"margin": 0.03, "all methods": {"on_each_member's_sign": {"agree": 2, "disagree": 0}, "on_each_pair's_order": {"agree": 1, "disagree": 0}}, "RPBE against r²SCAN+rVV10": {"on_each_member's_sign": {"agree": 2, "disagree": 0}, "on_each_pair's_order": {"agree": 1, "disagree": 0}, "mean_difference": 0.01, "mean_absolute_difference_as_percent_of_the_mean_size": 2.3, "mean_absolute_difference_in_changes_between_members_as_percent_of_their_mean_size": 9.7}, "rev-vdW-DF2 against r²SCAN+rVV10": {"on_each_member's_sign": {"agree": 2, "disagree": 0}, "on_each_pair's_order": {"agree": 1, "disagree": 0}, "mean_difference": 0.02, "mean_absolute_difference_as_percent_of_the_mean_size": 1.6, "mean_absolute_difference_in_changes_between_members_as_percent_of_their_mean_size": 3.2}, "HSE06 against r²SCAN+rVV10": {"on_each_member's_sign": {"agree": 2, "disagree": 0}, "on_each_pair's_order": {"agree": 1, "disagree": 0}, "mean_difference": 0.17, "mean_absolute_difference_as_percent_of_the_mean_size": 13.3, "mean_absolute_difference_in_changes_between_members_as_percent_of_their_mean_size": 0.0}}}]}